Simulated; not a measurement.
{"formula": "Co2TiSn", "space_group": "Fm-3m", "property": "relaxed structure and ground state", "method": {"name": "BEEF-vdW", "program": "VASP 6.6.1", "in_general": "The crystal is relaxed with density functional theory in VASP, a plane-wave PAW code, using BEEF-vdW, a nonlocal van der Waals functional that was trained on molecules, solids and surfaces, with spin. DFT starts from a learned potential's guess (PET-MAD or PET-OMat) where that lies near the starting structure, and from the starting structure too where the guess goes far. A few collinear magnetic orders are tried wherever a moment survives, and the relaxation keeps the starting symmetry unless such an order lowers it. All this is at 0 K, for perfectly ordered crystals, without zero-point energy, spin–orbit coupling or a Hubbard U. VASP gives the energies, forces and stresses, and our own optimiser moves the atoms and the cell, with the stress corrected for the finite cutoff."}, "values": {"volume_Å3_per_atom": 14.26, "density_g_per_cm3": 8.28, "formation_energy_eV_per_atom": -0.349, "band_gap_eV": 0.0, "magnetic_order": "ferromagnetic", "net_spin_moment_μB_per_formula_unit": 2.0, "largest_atomic_spin_moment_μB": 1.11}, "structure": {"cell": {"a": 6.111}, "sites": [["Co", "8c", 0.25, 0.25, 0.25], ["Ti", "4a", 0, 0, 0], ["Sn", "4b", 0.5, 0.5, 0.5]], "relaxed_in": "BEEF-vdW", "starting_structure": "a measured one from the Crystallography Open Database", "before_relaxation": {"space_group": "Fm-3m", "cell": {"a": 6.076}, "sites": [["Co", "8c", 0.25, 0.25, 0.25], ["Ti", "4a", 0, 0, 0], ["Sn", "4b", 0.5, 0.5, 0.5]]}}, "measured": ["Measured at an unlisted temperature: a = 6.076 Å (Journal of Magnetism and Magnetic Materials 30, 374, 1983; COD 1525529). The relaxed volume is 1.7% larger."], "notes_on_the_results": {"notes": ["Relaxed Co₂TiSn: space group Fm-3m, 4 atoms in the primitive cell, 14.26 Å³ per atom, 8.28 g/cm³", "Neighbours: Co has 4 Ti at 2.65 Å, 4 Sn at 2.65 Å and 6 Co at 3.06 Å. Ti has 8 Co at 2.65 Å and 6 Sn at 3.06 Å. Sn has 8 Co at 2.65 Å and 6 Ti at 3.06 Å.", "Formation energy: −0.349 eV per atom, from ferromagnetic hcp Co (space group P6_3/mmc), hcp Ti (space group P6_3/mmc) and grey Sn (space group Fd-3m).", "Magnetism: ferromagnetic, with a net moment of 2.00 μB per formula unit (μ₀M = 0.409 T). The moments within atomic spheres, whose radii are about 0.4 of each atom's shortest bond and so grow with it, are Co 1.11, Ti −0.09 μB.", "This is the lowest state found from eight collinear starts. On the structure relaxed from parallel spins, rougher runs with fewer k-points give the states these energies in meV per Co, by the share of Co–Co pairs that are opposed: parallel, 0; 1/6 at 3.06 Å, +45; 1/3 at 3.06 Å, +82; half at 3.06 Å, +83. With each relaxed and with the full k-points, the best other state of short period lies 76 meV per Co higher. An order that turns over less often, as with two layers up and two down, or unevenly, as with one spin in four, lies closer to parallel spins, at +45 meV per Co in the rougher runs, but isn't counted as the best other state. The list leaves out further states, from +102 up.", "Band gap (BEEF-vdW): none, so it is a metal. Its electrons could fill whole bands, but these overlap the next by at least 0.76 eV. The density of states at the Fermi level, averaged over about 0.1 eV, is 0.26 per eV per atom. Its spin polarisation is 100%, in favour of the majority spin. It is a half-metal: the minority spin has a gap of 0.58 eV, with the Fermi level 0.21 eV above the gap's lower edge."]}, "run_times": {"this_calculation": ["VASP, BEEF-vdW single point, 10 runs: from 20 s (4 atoms, 5×5×5 k-mesh, spin-polarised, light settings) to 2.9 min (8 atoms, 256 k-points, spin-polarised, light settings) on 16 vCPUs, summing to 14 min.", "VASP, BEEF-vdW single point (16 atoms, 128 k-points, spin-polarised, light settings): 6.1 min on 32 vCPUs (Intel Xeon).", "The learned potential PET-OMat, finite-difference Hessian to precondition DFT's relaxation, 4 runs: from 8 s to 12 s (both of those: 4 atoms) on 4 vCPUs (AMD EPYC), summing to 41 s.", "VASP, BEEF-vdW relaxation, 4 runs (spin-polarised): from 2.7 min (4 atoms, 7×7×7 k-mesh, 3 steps) to 14 min (8 atoms, 392 k-points, 3 steps) on 16 vCPUs, summing to 29 min.", "VASP, BEEF-vdW single point with band energies (4 atoms, 12×12×12 k-mesh, bands at 77 k-points, spin-polarised): 2.4 min on 16 vCPUs (AMD EPYC).", "Together these used 15 vCPU-hours."]}}